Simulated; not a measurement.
{"formula": "Li2SnTeO6", "space_group": "Pnn2", "property": "piezoelectric response", "method": {"name": "r²SCAN, from the Berry phases and stresses of strained cells, the Born charges and the vibrations at Γ, at 0 K", "program": "dft", "known_error": "In our tests of r²SCAN on three crystals like wurtzite, d₃₃ was 2 to 20% from the measured one, and a soft crystal's coefficients, or those whose electrons' and atoms' parts largely cancel, can be much further off."}, "notes": ["The coefficients are the independent ones of one domain, in Voigt's notation, with x along a and y in the plane of a and b. e is for a held strain, and d for a free crystal. Both change sign in the inverted crystal.", "The values leave out spin–orbit coupling.", "The remaining notes are on the crystal's structure and ground state.", "The gap in r²SCAN is typically 20 to 30% too narrow, by our tests."], "caution": "The crystal's structure or ground state is in some doubt; see the notes after the results.", "values": {"largest_longitudinal_e_C_per_m2": 0.55, "largest_longitudinal_d_pC_per_N": 3.5, "largest_shear_d_pC_per_N": 7.6, "size_of_hydrostatic_d_pC_per_N": 0.2, "largest_longitudinal_g_mV_m_per_N": 29.0, "largest_thickness_coupling_k2_percent": 1.0, "largest_shear_thickness_coupling_k2_percent": 3.4, "largest_clamped_film_e31f_C_per_m2": 0.62, "largest_harvesting_figure_GPa": 3.2, "e_C_per_m2": {"e15": 0.05, "e24": 0.54, "e31": -0.08, "e32": 0.43, "e33": -0.17}, "d_pC_per_N": {"d15": 0.6, "d24": 7.6, "d31": -0.4, "d32": 2.2, "d33": -1.6}, "elastic_constants_GPa": {"C11": 145, "C12": 41.8, "C13": 73.2, "C22": 271, "C23": 93.9, "C33": 214, "C44": 70.8, "C55": 79.3, "C66": 44.3}}, "structure": {"cell": {"a": 4.915, "b": 5.208, "c": 8.541}, "sites": [["Li", "2a", 0, 0, 0], ["Li", "2b", 0, 0.5, 0.3814], ["Sn", "2a", 0, 0, 0.5929], ["Te", "2b", 0, 0.5, 0.7837], ["O", "4c", 0.208, 0.1886, 0.7765], ["O", "4c", 0.2069, 0.6615, 0.6152], ["O", "4c", 0.266, 0.1601, 0.4362]], "relaxed_in": "r²SCAN", "starting_structure": "a measured one from the Crystallography Open Database"}, "ground_state": {"method": "r²SCAN", "program": "dft", "energy_above_hull_meV_per_atom": 0, "magnetic_order": "none"}, "notes_on_the_results": {"notes": ["The longitudinal e is largest in size along (x, y, z) = (0.00, 0.84, 0.55), at +0.55 C/m². Of that, −0.05 comes from the electrons with the atoms held, and +0.60 from the atoms' shifts.", "A plate's most nearly longitudinal thickness vibration has a coupling k² of up to 1.0%, with the plate's normal along (x, y, z) = (0.00, 0.81, 0.58). Along it, the static permittivity with the cell held is 13.3, and the stiffness against stretching is 248 GPa. A shear thickness vibration's k² is up to 3.4%, with the normal along b. Its motion is along (x, y, z) = (0.00, 0.00, 1.00), with an e of 0.54 C/m² in size and a stiffness at zero field of 70.8 GPa. The static permittivity along that normal is 13.4.", "In a film that its substrate holds in the plane, the transverse coefficient e₃₁,f, which is the charge on its faces for a stretch in the plane, is up to 0.62 C/m² in size, with the film's normal along (x, y, z) = (0.00, 0.84, 0.54). With that normal, e₃₁,f is −0.62 C/m² for a stretch along (x, y, z) = (0.00, −0.54, 0.84), against −0.17 for one across that. Of the −0.62, +0.05 comes from the electrons with the atoms held, and −0.67 from the atoms' shifts. The harvesting figure e₃₁,f²/ε is up to 3.2 GPa, with the normal along (x, y, z) = (0.00, 0.84, 0.54), where the film's relative permittivity is 13.4.", "In size, the largest longitudinal d is 3.5 pC/N, along (x, y, z) = (0.00, 0.85, 0.53). The largest voltage coefficient g of a plate with electrodes on its faces, which is d over the free crystal's permittivity, both along its normal, is 29.0 mV m/N, along (x, y, z) = (0.00, 0.84, 0.54). The largest shear coefficient of any cut is 7.6 pC/N in size, with the field along b, and the shear in a plane that contains the field. The hydrostatic coefficient, which is the polarisation that an equal pressure on all sides gives, is 0.2 pC/N in size. For a field along the polar axis, in whichever sense gives the larger result, the least of the three principal strain coefficients is −1.6 pC/N.", "The remaining notes are on the crystal's structure and ground state.", "The crystal's relaxation moved far from the starting structure."]}, "run_times": {"this_property": ["r²SCAN DFPT Γ-point phonons, permittivity and Born charges with their ground state (20 atoms, 48 k-points, further k-points of its own for the field's response): 7 s on one H100 GPU.", "r²SCAN single point with Berry-phase polarisation, 7 runs (20 atoms, 75 k-points): 12 to 36 s each on 4 vCPUs, summing to 2.6 min.", "Together these used 10 vCPU-minutes and 7 s of an H100."]}}